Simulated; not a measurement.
{"formula": "SiP4H8", "space_group": "P2_1/c", "property": "Bader charges", "method": {"name": "r²SCAN+rVV10, with Bader's analysis of the density", "program": "our DFT code", "known_error": "In our tests on over 100 crystals, our DFT code's and VASP's mean charges of an element differed by 0.01 e in the median, and by about 0.3 e at most, in perchlorates, where our DFT code's match a calculation with all the electrons."}, "notes": ["A Bader charge is not an oxidation state: in a salt it's usually smaller, and in an alloy it also counts how the atoms share the space.", "Our own script averages the atoms' charges, and gives any maximum of the density on a bond between two like atoms of a non-metal or metalloid to those atoms.", "The remaining notes are on the crystal's structure and ground state.", "In a crystal of molecules, the gap in r²SCAN+rVV10 was typically 35 to 45% narrower than by G₀W₀ in our tests."], "structure": {"cell": {"a": 9.838, "b": 7.228, "c": 10.923, "beta": 103.37}, "sites": [["Si", "4e", 0.2542, 0.0576, 0.371], ["P", "4e", 0.0755, 0.0228, 0.2004], ["P", "4e", 0.197, 0.5851, 0.0378], ["P", "4e", 0.3039, 0.1412, 0.9231], ["P", "4e", 0.4464, 0.5759, 0.8289], ["H", "4e", -0.0209, 0.13, 0.2498], ["H", "4e", 0.1181, 0.1732, 0.1342], ["H", "4e", 0.0749, 0.6703, 0.9643], ["H", "4e", 0.281, 0.7441, 0.0341], ["H", "4e", 0.2834, 0.0814, 0.796], ["H", "4e", 0.3786, 0.7457, 0.7862], ["H", "4e", 0.4224, 0.4989, 0.7058], ["H", "4e", 0.4508, 0.1622, 0.9395]], "relaxed_in": "r²SCAN+rVV10", "starting_structure": "a calculated one from the Materials Project"}, "values": {"mean_charges_e": {"Si": 2.09, "P": 0.46, "H": -0.49}, "mean_basin_volumes_Å3": {"Si": 9.3, "P": 25.0, "H": 10.0}}, "ground_state": {"method": "r²SCAN+rVV10", "program": "our DFT code", "energy_above_hull_meV_per_atom": 22, "magnetic_order": "none"}, "run_times": {"this_property": ["Our DFT code, r²SCAN+rVV10 single point with Bader charges (52 atoms, 54 k-points): 23 s on 16 vCPUs (AMD EPYC)."]}}